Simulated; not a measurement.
{"formula": "Ba2TeI2", "space_group": "P-3m1", "property": "orbital make-up of the electronic states", "method": {"name": "r²SCAN+rVV10, with Löwdin's projections of the states", "program": "our DFT code", "known_error": "In our tests on 61 crystals, our DFT code and VASP agreed within 0.05 eV on a centre and 1 point on a share nine times in ten, but another choice of orbitals often changes a share by 10 to 60% of itself, and typically moves a centre by 0.1 eV, or by 0.3 for an early metal's d and 0.7 for a metal's p."}, "notes": ["Our DFT code projects the states on free atoms' orbitals, made orthogonal by Löwdin's method, and our own script averages over energy, so counts and shares are approximate.", "A shell's centre is the mean energy of the middle 80% of its filled states, over all its element's atoms, and its marks are the means around their 10% and 90% points. Its count includes its share of the bonds, so a formally empty shell has one too.", "Energies are from the valence-band top, and states are counted down to −17 eV. A shell may have gaps between its marks, so its centre is a mean and needn't be a level. Weight in a distant band can pull a mark far out, and the centre too.", "The shares of the highest filled and the lowest empty state are means over any states that are degenerate with them. Those within 0.3 eV can differ, since a flatter band nearby can outweigh that state.", "The rest of the states lies in shells that aren't named, such as most elements' outer s, or in no orbital, as between the atoms. Most metals' empty p shells aren't projected on, so their neighbours' counts and shares take in part of that weight.", "The empty d shell of Ba is projected on for the shares, and not for the counts.", "The d shell of Ba is wide enough to take in part of the neighbours' states, so its weight in the filled states can be too high.", "These states are calculated without spin–orbit coupling, which would split Ba 5p, I 5p and Te 5p.", "The remaining notes are on the crystal's structure and ground state.", "The gap in r²SCAN+rVV10 is typically 20 to 30% too narrow, by our tests.", "With spin–orbit coupling a gap in r²SCAN+rVV10 is usually too narrow, so it needn't be nearer the real one than the gap without."], "structure": {"cell": {"a": 5.068, "c": 10.635}, "sites": [["Ba", "2d", "1/3", "2/3", 0.1873], ["Te", "1a", 0, 0, 0], ["I", "2d", "1/3", "2/3", 0.6451]], "relaxed_in": "r²SCAN+rVV10", "starting_structure": "a calculated one from the Alexandria database"}, "values": {"filled_shells": {"Ba 5p": {"electrons_per_atom": 6.0, "centre_eV": -12.37, "lower_mark_eV": -12.7, "upper_mark_eV": -11.7}, "Te 5s": {"electrons_per_atom": 1.9, "centre_eV": -8.92, "lower_mark_eV": -9.6, "upper_mark_eV": -8.9}, "Te 5p": {"electrons_per_atom": 5.4, "centre_eV": -0.54, "lower_mark_eV": -1.4, "upper_mark_eV": -0.2}, "I 5p": {"electrons_per_atom": 5.7, "centre_eV": -1.45, "lower_mark_eV": -2.0, "upper_mark_eV": -0.7}}, "shares_within_0.3_eV_of_the_valence_band_top_percent": {"Te 5p": 65, "I 5p": 24, "Ba 5d": 9, "the rest": 2}, "shares_within_0.3_eV_of_the_conduction_band_bottom_percent": {"Ba 5d": 88, "I 5p": 5, "Te 5p": 1, "the rest": 6}, "shares_of_the_highest_filled_state_percent": {"Te 5p": 48, "I 5p": 48, "Ba 5d": 1, "the rest": 2}, "shares_of_the_lowest_empty_state_percent": {"Ba 5d": 91, "I 5p": 4, "the rest": 6}}, "ground_state": {"method": "r²SCAN+rVV10", "program": "our DFT code", "energy_above_hull_meV_per_atom": 61, "magnetic_order": "none"}, "notes_on_the_results": {"notes": ["The highest energy at which Ba 5p holds most of the states is −12.20 eV, and the next band begins 0.75 eV above that.", "The remaining notes are on the crystal's structure and ground state.", "The crystal's relaxation began in space group C2/m with 5 atoms in the primitive cell, and ended within 0.03 Å of the higher symmetry of space group P-3m1."]}, "run_times": {"this_property": ["Our DFT code, r²SCAN+rVV10 single point with density of states, 2 runs (5 atoms, 108 k-points, 1,014-point k-mesh for the density of states): 30 s each on 16 vCPUs (Intel Xeon).", "Of these, the runs added for the analysis of the shells (methods run: r²SCAN+rVV10) used 8.0 vCPU-minutes.", "Of these, the runs added for the analysis of the band edges (methods run: r²SCAN+rVV10) used 8.0 vCPU-minutes.", "A calculation may also rest on runs that weren't added for it."]}}